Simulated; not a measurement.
{"formula": "RhPt2B", "space_group": "Cm", "property": "electric field gradients and quadrupole couplings", "method": {"name": "r²SCAN", "program": "dft", "known_error": "These runs use's own PAW data, which differ from the ground state's."}, "notes": ["The gradients are for atoms at rest. Vzz is the tensor's principal value of largest size. A coupling is the size of eQVzz/h, for the isotope's tabulated quadrupole moment Q (Stone, IAEA, INDC(NDS)-0833, 2021). A site's number counts its element's sites in the structure's order.", "Spin–orbit coupling is left out, which can move the gradients at and beside Pt. In our tests it moved some heavy elements' by next to nothing, and Bi's in Bi₂Se₃ by over half."], "caution": "Some of these results are doubtful; see the notes after them.", "values": {"sites": {"Rh": {"Vzz_1e21_V_per_m2": 2.82, "asymmetry": 0.14}, "Pt1": {"Vzz_1e21_V_per_m2": -7.04, "asymmetry": 0.6, "Vzz_axis": "at 76° to its shortest bond (to B)"}, "Pt2": {"Vzz_1e21_V_per_m2": 4.96, "asymmetry": 0.45, "Vzz_axis": "at 49° to its shortest bond (to B)"}, "B": {"Vzz_1e21_V_per_m2": 0.43, "asymmetry": 0.47, "isotope": "11B", "quadrupole_coupling_size_MHz": 0.42, "highest_NQR_line_MHz": 0.218}}}, "structure": {"cell": {"a": 9.137, "b": 2.793, "c": 4.784, "beta": 121.23}, "sites": [["Rh", "2a", 0, 0, 0], ["Pt", "2a", 0.1808, 0, 0.6752], ["Pt", "2a", 0.3627, 0, 0.365], ["B", "2a", 0.6764, 0, 0.0187]], "relaxed_in": "r²SCAN", "starting_structure": "a calculated one from the Alexandria database"}, "ground_state": {"method": "r²SCAN", "program": "dft", "energy_above_hull_meV_per_atom": 87, "magnetic_order": "none"}, "notes_on_the_results": {"notes": ["By Löwdin's projections in the DFT code, Pt1's d orbitals hold 8.88 electrons, and dxy + dx²−y² − (dxz + dyz)/2 − dz² is −0.14, with z along the axis of Vzz; Pt2's d orbitals hold 8.89 electrons, and dxy + dx²−y² − (dxz + dyz)/2 − dz² is +0.03, with z along the axis of Vzz. These counts move charge from anions to cations, so they compare only between sites with like neighbours, and to about 0.03 electron. A positive imbalance makes Vzz more positive, but uneven p orbitals, which aren't counted, often outweigh it.", "The gradient at Pt1 and Pt2 is what is left of large parts that cancel.", "At Rh and B, a coarser mesh of k-points may change the gradient by up to a quarter, or by 0.04 × 10²¹ V/m² where it is small.", "We haven't compared a gradient at Pt1 and Pt2 with measurement, so the known error doesn't cover it."]}, "run_times": {"this_property": ["r²SCAN single point with electric field gradients (4 atoms, 20,480 k-points): 2.5 min on 16 vCPUs (Intel Xeon).", "r²SCAN single point with electric field gradients on a coarser k-mesh as a check (4 atoms, 7,776 k-points): 70 s on 4 vCPUs (Intel Xeon).", "r²SCAN single point (4 atoms, 4,480 k-points): 26 s on 16 vCPUs (Intel Xeon).", "Together these used 52 vCPU-minutes."]}}